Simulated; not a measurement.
{"formula": "PtCu2Au", "space_group": "Fm-3m", "property": "orbital make-up of the electronic states", "method": {"name": "r²SCAN, with Löwdin's projections of the states", "program": "our DFT code", "known_error": "In our tests on 61 crystals, our DFT code and VASP agreed within 0.05 eV on a centre and 1 point on a share nine times in ten, but another choice of orbitals often changes a share by 10 to 60% of itself, and typically moves a centre by 0.1 eV, or by 0.3 for an early metal's d and 0.7 for a metal's p."}, "notes": ["Our DFT code projects the states on free atoms' orbitals, made orthogonal by Löwdin's method, and our own script averages over energy, so counts and shares are approximate.", "A shell's centre is the mean energy of the middle 80% of its filled states, over all its element's atoms, and its marks are the means around their 10% and 90% points. Its count includes its share of the bonds, so a formally empty shell has one too.", "Energies are from the Fermi level, and states are counted down to −12 eV. A shell may have gaps between its marks, so its centre is a mean and needn't be a level. Weight in a distant band can pull a mark far out, and the centre too.", "Densities of states are of both spins, and are converged to about 5%, except beside narrow peaks and in dips. Those at the Fermi level are averaged over about 0.1 eV, so beside a steep edge they take in its tail.", "These states are calculated without spin–orbit coupling, which would split Au 5d and Pt 5d."], "caution": "Some of these results are doubtful; see the notes after them.", "values": {"filled_shells": {"Pt 5d": {"electrons_per_atom": 9.3, "centre_eV": -2.96, "lower_mark_eV": -5.6, "upper_mark_eV": -1.0}, "Cu 3d": {"electrons_per_atom": 9.8, "centre_eV": -2.45, "lower_mark_eV": -4.5, "upper_mark_eV": -1.3}, "Au 5d": {"electrons_per_atom": 9.7, "centre_eV": -4.84, "lower_mark_eV": -6.3, "upper_mark_eV": -2.0}}, "states_at_the_fermi_level_per_eV_per_atom": 0.31, "mean_states_per_eV_per_atom_in_ranges_from_the_fermi_level": {"−1.5 to 0 eV": 1.1, "−0.3 to 0 eV": 0.26, "0 to 0.3 eV": 0.31, "0 to 1.5 eV": 0.29}, "shares_at_the_fermi_level_percent": {"Pt 5d": 27, "Cu 3d": 18, "Au 5d": 8, "the rest": 46}, "states_at_the_fermi_level_per_eV_per_atom_of_its_element": {"Pt 5d": 0.34, "Cu 3d": 0.12, "Au 5d": 0.11}}, "structure": {"cell": {"a": 6.055}, "sites": [["Pt", "4a", 0, 0, 0], ["Cu", "8c", 0.25, 0.25, 0.25], ["Au", "4b", 0.5, 0.5, 0.5]], "relaxed_in": "r²SCAN", "starting_structure": "a calculated one from the Alexandria database"}, "ground_state": {"method": "r²SCAN", "program": "our DFT code", "energy_above_hull_meV_per_atom": 28, "magnetic_order": "none"}, "notes_on_the_results": {"notes": ["Within 1.5 eV of the Fermi level the density of states, per eV and atom and averaged over about 0.1 eV, is highest (2.91) at −1.15 eV. It stays above half of that from −2.53 to −0.93 eV, which reaches beyond those 1.5 eV. Within 1.5 eV of the Fermi level it is lowest (0.22) at −0.25 eV.", "The rest of the states lies in shells that aren't named, such as most elements' outer s, or in no orbital, as between the atoms. At the Fermi level it is so large that the named shells are a poor description. Most metals' empty p shells aren't projected on, so their neighbours' counts and shares take in part of that weight.", "The remaining notes are on the crystal's structure and ground state.", "The crystal lies 28 meV per atom above another structure of this formula, one from Alexandria in space group Cmmm."]}, "run_times": {"this_property": ["Our DFT code, r²SCAN single point with density of states (4 atoms, 10×10×10 k-mesh, 19×19×19 k-mesh for the density of states): 14 s on 4 vCPUs (Intel Xeon)."]}}